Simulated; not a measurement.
{"formula": "ZrO2", "space_group": "Pca2_1", "property": "dielectric response", "method": {"name": "r²SCAN perturbation theory, at 0 K", "program": "dft", "known_error": "In our tests against measurements, in r²SCAN, electronic permittivities over 5, in transition metals' compounds, were typically 16% too high (12 crystals), and static ones from 20 to 40 were 16% off (20, mostly measured at room temperature)."}, "notes": ["The indices and the reflectance, at normal incidence, hold well below the gap and above the vibrations, and the polarisability is by Clausius and Mossotti's relation. A single permittivity is a mean over directions, and the single index and the reflectance follow from the mean electronic permittivity. The principal indices are listed lowest first, and the birefringence is their spread.", "Tensors have x along a and y in the plane of a and b, and a Born tensor is that of the atom at its site's listed position, with a row for each direction of the field. An element's sites are numbered in the structure's order.", "The listed frequencies are harmonic, at Γ and transverse, with each degenerate set given once. Stability away from Γ wasn't calculated.", "The static permittivity is for a cell that keeps its shape, so it leaves out any part from a piezoelectric strain.", "The remaining notes are on the crystal's structure and ground state.", "The gap in r²SCAN is typically 20 to 30% too narrow, by our tests."], "values": {"static_permittivity": 25.8, "electronic_permittivity": 5.04, "ionic_permittivity": 20.8, "refractive_index": 2.25, "principal_refractive_indices": [2.219, 2.23, 2.286], "birefringence": 0.068, "reflectance_below_the_gap": 0.147, "electronic_polarisability_Å3_per_formula_unit": 4.68, "static_permittivity_tensor": [[21.9, 0, 0], [0, 28.1, 0], [0, 0, 27.6]], "electronic_permittivity_tensor": [[4.92, 0, 0], [0, 5.23, 0], [0, 0, 4.97]], "born_charges_e": [{"site": "Zr", "mean": 5.38, "tensor": [[5.26, -0.03, 0.03], [0.35, 5.68, -0.18], [-0.06, -0.27, 5.2]]}, {"site": "O1", "mean": -2.73, "tensor": [[-2.54, 1.02, -0.29], [0.8, -3.06, -0.77], [-0.31, -0.77, -2.59]]}, {"site": "O2", "mean": -2.65, "tensor": [[-2.72, -0.15, -0.24], [-0.12, -2.63, -0.32], [-0.28, -0.24, -2.61]]}], "infrared_active_frequencies_cm-1": [121, 167, 186, 187, 229, 252, 286, 291, 302, 317, 331, 341, 353, 375, 389, 390, 445, 463, 510, 536, 565, 612, 680, 724], "permittivity_that_each_adds": [2.86, 0.04, 0.7, 1.32, 3.24, 2.06, 0.02, 0.62, 0.16, 2.75, 0.58, 1.39, 0.01, 0.24, 1.43, 2.01, 0.93, 0.08, 0.21, 0.0, 0.03, 0.04, 0.01, 0.08], "other_optical_frequencies_cm-1": [169, 183, 194, 305, 393, 469, 562, 632, 663], "highest_polar_longitudinal_frequency_cm-1": 792}, "measured": ["Measured on ZrO2 (phase not stated): electronic permittivity 4.8 (refractive index squared).", "Measured on ZrO2 (tetragonal, P42/nmc): electronic permittivity 4.9 (average over directions).", "Measured on ZrO2 (monoclinic, P21/c): highest zone-centre phonon 753 cm⁻¹ (powder, Raman spectroscopy).", "Measured on ZrO2 (monoclinic, P21/c): highest zone-centre phonon 757 cm⁻¹ (highest Raman-active mode, Raman spectroscopy).", "Measured on ZrO2 (phase not stated): refractive index 2.19.", "Measured on ZrO2 (cubic, Fm-3m): refractive index 2.15 (single crystal, at 589 nm).", "Measured on ZrO2 (phase not stated): size of the birefringence 0.07.", "Measured on ZrO2 (phase not stated): static permittivity 24.", "Measured on ZrO2 (phase not stated): static permittivity 25.", "Measured on ZrO2 (phase not stated): static permittivity 25 (gate dielectric).", "Measured on ZrO2 (fluorite, Fm-3m): zone-centre LO phonon 680 cm⁻¹."], "structure": {"cell": {"a": 5.287, "b": 5.073, "c": 5.098}, "sites": [["Zr", "4a", 0.0306, 0.2335, 0], ["O", "4a", 0.1341, 0.4322, 0.3584], ["O", "4a", 0.2294, 0.9636, 0.7512]], "relaxed_in": "r²SCAN", "starting_structure": "a calculated one from the Materials Project"}, "ground_state": {"method": "r²SCAN", "program": "dft", "energy_above_hull_meV_per_atom": 17, "magnetic_order": "none"}, "notes_on_the_results": {"notes": ["Of the 20.8 that the ions add to the mean permittivity, 3.24 comes from the vibration at 229 cm⁻¹ (kinetic energy 65% O and 35% Zr), 2.86 from that at 121 cm⁻¹ (77% O and 23% Zr) and 2.75 from that at 317 cm⁻¹ (79% O and 21% Zr). The polar vibrations' mean frequency, weighted by what each adds and taken over inverse squares, is 219 cm⁻¹.", "The lowest optical vibration's kinetic energy is 77% O and 23% Zr, and the highest one's 99% O.", "The remaining notes are on the crystal's structure and ground state.", "The crystal lies 17 meV per atom above another structure of this formula, a measured one (COD 2300296) in space group P2_1/c."]}, "run_times": {"this_property": ["r²SCAN DFPT Γ-point phonons, permittivity and Born charges with their ground state (12 atoms, 72 k-points, 288-point k-mesh for the field's response in a reduced basis): 1.7 min on 16 vCPUs (AMD EPYC)."]}}